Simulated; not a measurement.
{"formula": "B", "space_group": "Pnnm", "property": "point defect", "of": {"defect": "interstitial Li"}, "method": {"name": "DD-RSH-CAM supercell at one k-point, with the atoms held where r²SCAN left them after a search in PBEsol, and corrected for its size", "program": "VASP 6.6.1, with our DFT code for the band gap and the permittivities, and pydefect 0.10.1 for the correction", "known_error": "This sort of defect wasn't checked systematically, but donors' levels deeper than 0.1 eV were 0.4 eV from measured ones on average, and anion vacancies' 0.2 eV."}, "notes": ["Charges from +1 to −1 were calculated, in a supercell of 112 atoms whose images lie 10.1 Å apart. There, at one mean-value k-point, away from Γ, VASP relaxed eight defect structures with PBEsol, and then, with r²SCAN, the best at each charge that the defect held. A relaxation stops, often at its first step in the second functional, once it is predicted to gain under 4 meV more in the first or 8 meV in the second, and that gain is counted. One that runs out of steps may have up to 50 meV left. The size correction (after Kumagai and Oba) uses a static permittivity of 9 to 21 by axis.", "Only its likeliest places were calculated, so a lower one may have been missed. Only the nearest neighbours are listed, so longer bonds may be left out.", "A shallow level's depth isn't the hybrid's own, since the model takes its mass and permittivity from the study in r²SCAN.", "The remaining notes are on the crystal's structure and ground state.", "A real form can lie above another if it is made at high pressure or temperature. DFT can also misrank two forms, as r²SCAN puts rutile above anatase, and hcp Co above bcc.", "The gap in r²SCAN is typically 20 to 30% too narrow, by our tests."], "caution": "Some of these results are doubtful; see the notes after them.", "structure": {"cell": {"a": 5.032, "b": 5.6, "c": 6.935}, "sites": [["B", "4g", 0.1479, 0.2292, 0], ["B", "4g", 0.3302, 0.9807, 0], ["B", "4g", 0.3357, 0.4924, 0], ["B", "8h", 0.1531, 0.4072, 0.2081], ["B", "8h", 0.1606, 0.7192, 0.1253]], "relaxed_in": "r²SCAN", "starting_structure": "a calculated one from the Materials Project"}, "values": {"host_band_gap_eV": 2.12, "stable_charges": [1, 0], "transition_levels": [{"charges": "+1/0", "above_valence_band_eV": 2.07, "below_conduction_band_eV": 0.04, "kind": "shallow donor"}]}, "ground_state": {"method": "r²SCAN", "program": "our DFT code", "energy_above_hull_meV_per_atom": 29, "magnetic_order": "none"}, "notes_on_the_results": {"notes": ["VASP then ran DD-RSH-CAM on two of the defect's structures and on the perfect cell, with the atoms held. Those are the states that were stable in r²SCAN or might become so, and the hybrid hasn't tested any other charge. The valence-band top is the perfect cell's highest level, moved by r²SCAN's step from its k-point to the true top, and the gap of 2.1 eV is DD-RSH-CAM's by our DFT code. DD-RSH-CAM's share of exact exchange falls from 100% at short range to 9% at long range, which is the inverse of the crystal's electronic permittivity, and is half way between at 0.3 Å.", "As the Fermi level rises through the gap, the defect's charge goes from +1 to 0. (+1/0) is shallow: no deeper state of its electron was found, and a hydrogen-like model with a calculated band mass of 0.51 free-electron masses binds it by roughly 0.043 eV. No negative state was found to be stable in the gap.", "Counting from the valence-band top, the study from r²SCAN's energies, in HSE06's gap of 2.2 eV, has (+1/0) shallow, about 0.043 eV from the conduction-band bottom by a hydrogen-like model.", "At a charge of +1, it has 12 B at 1.97 to 2.37 Å.", "In DD-RSH-CAM some of the charge is in a band at a charge of 0, so that state is left out.", "These further numbers aren't settled. A state at a charge of 0 isn't counted, since some of the charge is in a band. If it is counted, then by DD-RSH-CAM's own states, at +1 and 0, (+1/0) lies 0.23 eV below the conduction-band bottom. The energy of so spread an electron depends on the cell. At its one k-point, the perfect crystal's lowest empty level lies 0.21 eV above the conduction-band bottom, and the electron gains up to 0.18 eV by exchange with itself.", "The remaining notes are on the crystal's structure and ground state.", "Another structure of this formula, a measured one (COD 9017847) in space group R-3m, lies 29 meV per atom below the crystal."]}, "run_times": {"this_property": ["Our DFT code, r²SCAN DFPT permittivity and Born charges with their ground state (28 atoms, 72 k-points, further k-points of its own for the field's response): 27 s on 16 vCPUs (AMD EPYC).", "Our DFT code, RPA@r²SCAN dielectric matrix at one q-point with its ground state (28 atoms, 2 k-points, 815 empty bands, 150 eV screening cutoff): 10 s on 16 vCPUs (AMD EPYC).", "Our DFT code, DD-RSH-CAM single point (28 atoms, 54 k-points): 30 s on 16 vCPUs (AMD EPYC).", "Our DFT code, DD-RSH-CAM's screened stand-in single point with band energies (28 atoms, 54 k-points, bands at 7 k-points): 90 s on 16 vCPUs (AMD EPYC).", "Our DFT code, r²SCAN single point (28 atoms, 48 k-points): 5 s on 4 vCPUs (AMD EPYC).", "Our DFT code, HSE06 single point with band energies (28 atoms, 54 k-points, bands at 7 k-points): 84 s on 16 vCPUs (AMD EPYC).", "Our DFT code, r²SCAN single point with band energies (28 atoms, 108 k-points, bands at 4 k-points): 21 s on 4 vCPUs (AMD EPYC 7R43).", "Our DFT code, r²SCAN DFPT Γ-point phonons, permittivity and Born charges with their ground state (28 atoms, 72 k-points, further k-points of its own for the field's response): 5 s on one H100 GPU.", "pydefect, finite-size charge corrections, 9 runs: 2 s each on 4 vCPUs, summing to 18 s.", "Its runs, timed or not, include those on the perfect crystal, and the semilocal search for the defect's structures."]}}